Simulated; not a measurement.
{"formula": "GaRuO4", "space_group": "P2_1/c", "property": "lattice thermal conductivity", "of": {"temperature_K": 300}, "method": {"name": "the phonons' Boltzmann equation with three-phonon, four-phonon and isotope scattering but none by spins, and wave-like tunnelling between branches, on forces from r²SCAN", "program": "The DFT code, phono3py 4.13 and FourPhonon 1.3, with our own scripts for the force constants", "known_error": "In our test of r²SCAN near 300 K on 44 crystals that are bonded in three dimensions, it lay typically 13% above single crystals' measured values and 50% above polycrystals', and one in ten was off by a factor of 2. None of those was a metal or a magnet, or held hydrogen."}, "notes": ["The crystal is taken as perfectly ordered, and any mixing of its elements on one kind of site, as in a solid solution, would usually lower the conductivity, and greatly if their masses differ widely.", "The conductivity is a mean over directions, for the perfect lattice as it is at 0 K, whether or not that survives to this temperature.", "The force constants were fitted to the forces in 58 randomly displaced supercells, with Born charges found by perturbation theory with PBEsol+U, on the crystal as relaxed in that, with a U of 3.5 eV on Ru.", "The forces are those of the antiferromagnetic state that was calculated, at 0 K. Heat that the spins carry is left out, and so is their scattering of phonons. That scattering would lower the lattice's part, above all where the spins are disordered. In our test at 300 K, MnF₂, MnO and MnTe, and NiO and Fe₂O₃ with a U, came out at 0.7 to 1.4 times their measured conductivities, but Cr₂O₃ at 3.4 times.", "The strongest bonds set the cubic forces' share, which says little of a loosely held atom.", "The carriers' medians are weighted by the heat that each mode carries, and that of the free path needn't be the product of the other two. These medians follow whichever modes still carry the heat, so more scattering can raise them.", "Branches are counted from the lowest at each wavevector.", "The phonons' mesh has 729 wavevectors, and a listed mode's share of the heat is that of all its equivalent wavevectors together. The modes nearest Γ also stand for the longer waves that the mesh misses, so their shares, and those of the lowest frequencies, depend on the mesh.", "Tunnelling between branches is in the conductivity, and is left out of the shares of the heat and of the medians.", "The grains' walls are taken to scatter every phonon. The values by axis within one grain have the bulk crystal's tunnelling.", "An element's sites are numbered in the order in which the structure lists them.", "The heat capacity and the diffusivity too are the vibrations' alone.", "Wavevectors q are in the reciprocal axes of the conventional cell.", "The remaining notes are on the crystal's structure and ground state.", "r²SCAN can choose the wrong magnetic order, or give one to a crystal that really has none."], "caution": "The crystal's structure or ground state is in some doubt; see the notes after the results.", "values": {"conductivity_W_per_m_K": 17, "conductivity_by_axis_W_per_m_K": {"a": 17, "b": 15, "c": 17}, "principal_conductivities_W_per_m_K": [15, 16, 20], "isotopically_pure_conductivity_W_per_m_K": 17, "conductivity_in_100_nm_grains_W_per_m_K": 10, "conductivity_by_axis_within_one_100_nm_grain_W_per_m_K": {"a": 10, "b": 9.4, "c": 10}, "frequency_below_which_heat_is_carried_in_100_nm_grains_cm-1": {"50%": 122, "90%": 261}, "percent_of_heat_by_the_lowest_three_branches_in_100_nm_grains": 58, "lattice_thermal_diffusivity_mm2_per_s": 5.8, "isochoric_heat_capacity_MJ_per_m3_K": 2.95, "heat_carriers": {"median_free_path_nm": 55, "median_speed_km_per_s": 3.9, "median_lifetime_ps": 12, "percent_of_heat_capacity_that_carries_half_the_heat": 1.2}, "frequency_below_which_heat_is_carried_cm-1": {"50%": 91, "90%": 220}, "percent_of_heat_by_frequency_cm-1": {"0 to 50": 17, "50 to 100": 39, "100 to 150": 19, "150 to 200": 12, "200 to 250": 7, "250 to 300": 2, "over 300": 4}, "percent_of_heat_by_branch": {"1": 36, "2": 18, "3": 19, "4": 2, "5": 4, "6": 4, "7 to 36": 17}, "modes_that_carry_the_most_heat": [{"branch": 3, "at": "q = (1/9, 0, 0)", "equivalent_wavevectors": 2, "frequency_cm-1": 60, "speed_km_per_s": 8.2, "lifetime_ps": 50, "percent_of_heat": 3.1}, {"branch": 1, "at": "q = (0, 0, 1/9)", "equivalent_wavevectors": 2, "frequency_cm-1": 31, "speed_km_per_s": 4.2, "lifetime_ps": 130, "percent_of_heat": 2.2}, {"branch": 3, "at": "q = (0, 0, 1/9)", "equivalent_wavevectors": 2, "frequency_cm-1": 60, "speed_km_per_s": 8.1, "lifetime_ps": 36, "percent_of_heat": 2.1}, {"branch": 1, "at": "q = (1/9, 1/9, 0)", "equivalent_wavevectors": 4, "frequency_cm-1": 39, "speed_km_per_s": 4.2, "lifetime_ps": 68, "percent_of_heat": 2.1}, {"branch": 1, "at": "q = (0, 1/9, 0)", "equivalent_wavevectors": 2, "frequency_cm-1": 35, "speed_km_per_s": 4.2, "lifetime_ps": 89, "percent_of_heat": 1.8}, {"branch": 3, "at": "q = (0, 1/9, 1/9)", "equivalent_wavevectors": 4, "frequency_cm-1": 87, "speed_km_per_s": 7.7, "lifetime_ps": 15, "percent_of_heat": 1.6}, {"branch": 1, "at": "q = (1/9, 0, −1/9)", "equivalent_wavevectors": 2, "frequency_cm-1": 35, "speed_km_per_s": 4.3, "lifetime_ps": 85, "percent_of_heat": 1.5}, {"branch": 3, "at": "q = (0, 1/9, 0)", "equivalent_wavevectors": 2, "frequency_cm-1": 52, "speed_km_per_s": 6.3, "lifetime_ps": 32, "percent_of_heat": 1.5}], "heat_capacity_weighted_anharmonic_linewidth_percent_of_frequency": 1.6, "cubic_forces_at_classical_thermal_displacements_percent_of_harmonic": 14, "four_phonon_percent_of_heat_carrying_phonons_scattering": 4, "tunnelling_percent_of_conductivity": 3}, "structure": {"cell": {"a": 5.458, "b": 4.537, "c": 5.451, "beta": 113.34}, "sites": [["Ga", "2a", 0, 0, 0], ["Ru", "2d", 0.5, 0, 0.5], ["O", "4e", 0.1587, 0.1931, 0.3536], ["O", "4e", 0.3501, 0.7016, 0.6594]], "relaxed_in": "r²SCAN", "starting_structure": "a calculated one from the Alexandria database"}, "ground_state": {"method": "r²SCAN", "program": "dft", "energy_above_hull_meV_per_atom": 5, "magnetic_order": "antiferromagnetic"}, "notes_on_the_results": {"notes": ["The direction of the lowest principal value lies along b.", "The conductivity would be 4% higher without four-phonon scattering, and 1% higher in the relaxation-time approximation.", "Our own correction for the longest sound waves, which phono3py's mesh samples poorly, gives 12% of the conductivity.", "Tunnelling isn't calculated again for the mean values without four-phonon scattering, with one isotope of each element and in grains, but is held at 0.43 W/(m K).", "By the fitted force constants, the lowest optical mode at Γ is 136 cm⁻¹, with 61% of its kinetic energy on Ga and 34% on Ru; and the lowest mode of the waves that double the cell, at q = (1/2, 0, 0), is 104 cm⁻¹, moving the atoms mostly along c, with 79% of its kinetic energy on Ru and 21% on O (16% on O2).", "A separate calculation of its harmonic spectrum, by frozen waves, found no imaginary mode at its own wavevectors.", "The remaining notes are on the crystal's structure and ground state.", "Without a U, the gap in r²SCAN of a compound with moments on an open d shell can be several times too narrow.", "The ground state leaves out spin–orbit coupling, which is strong on Ru, and can change or remove the moments, and with them the order and any gap."]}, "run_times": {"this_property": ["Drawing of randomly displaced supercells: 2 s on 4 vCPUs (AMD EPYC).", "r²SCAN single point, 62 runs (spin-polarised): from 81 s (72 atoms, 36 k-points) to 5.4 min (120 atoms, 36 k-points) on 16 vCPUs (AMD EPYC), summing to 2.9 h.", "PBEsol+U single point (24 atoms, 50 k-points, spin-polarised): 19 s on 4 vCPUs (AMD EPYC).", "PBEsol+U single point, 2 runs (24 atoms, spin-polarised): 13 s (144 k-points) and 18 s (192 k-points) on 16 vCPUs (AMD EPYC).", "PBEsol+U relaxation (24 atoms, 80 k-points, spin-polarised, 5 steps): 18 s on 16 vCPUs (AMD EPYC).", "PBEsol+U single point with band energies, 3 runs (24 atoms, 144 k-points, spin-polarised): from 15 s (bands at 15 k-points) to 29 s (bands at 155 k-points) on 16 vCPUs (AMD EPYC), summing to 69 s.", "PBEsol+U DFPT permittivity and Born charges with their ground state (24 atoms, 144 k-points, 1,728-point k-mesh for the field's response in a reduced basis, spin-polarised): 18 min on 32 vCPUs (Intel Xeon).", "phono3py and FourPhonon, phonon Boltzmann transport with three-phonon scattering and randomly sampled four-phonon processes, after a fit of force constants to given forces (12 atoms, 729 three-phonon q-points): 5.2 min on 16 vCPUs (Intel Xeon).", "Together these used 58 vCPU-hours."]}}